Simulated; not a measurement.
{"formula": "RbK3Cd2H8", "space_group": "P-3m1", "property": "band gap", "method": {"name": "HSE06, without phonons or spin–orbit coupling, but for the values that name the coupling", "program": "dft", "known_error": "In our tests on crystals other than halides to which it gave 4 to 6 eV, HSE06 missed 14 measured band gaps by 0.4 eV on average, nearly always too narrow, and 28 edges of absorption by as much, either way."}, "notes": ["Coordinates of k are in the reciprocal axes of the conventional cell."], "values": {"band_gap_eV": 4.14, "gap_type": "direct", "valence_top_at": "Γ", "conduction_bottom_at": "Γ", "least_direct_gap_eV": 4.14, "band_gap_with_spin_orbit_eV": 4.14}, "structure": {"cell": {"a": 6.066, "c": 9.179}, "sites": [["Rb", "1a", 0, 0, 0], ["K", "1b", 0, 0, 0.5], ["K", "2d", "1/3", "2/3", 0.2445], ["Cd", "2d", "1/3", "2/3", 0.7079], ["H", "2d", "1/3", "2/3", 0.513], ["H", "6i", 0.1696, 0.8304, 0.7724]], "relaxed_in": "r²SCAN", "starting_structure": "a calculated one from the Alexandria database"}, "ground_state": {"method": "r²SCAN", "program": "dft", "energy_above_hull_meV_per_atom": 53, "band_gap_eV": 3.54, "magnetic_order": "none"}, "notes_on_the_results": {"notes": ["The valence bands are as high at a point near k = (0.07, 0.07, 0), to within 0.01 eV.", "Spin–orbit coupling doesn't change the gap in r²SCAN on this structure, and so is taken not to change HSE06's."]}, "run_times": {"this_property": ["HSE06 single point with band energies (14 atoms, 18 k-points, bands at 3 k-points): 13 s on 16 vCPUs (Intel Xeon).", "r²SCAN+SOC single point with band energies (14 atoms, 36 k-points, with a search for the band edges over many further k-points): 9 s on 16 vCPUs (Intel Xeon).", "Together these used 5.9 vCPU-minutes.", "Of these, the runs added for a study of the band edges with spin–orbit coupling (methods run: r²SCAN+SOC) used 2.4 vCPU-minutes.", "A calculation may also rest on runs that weren't added for it."]}}